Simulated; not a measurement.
{"formula": "Cs4TiS4", "space_group": "P4_2/nmc", "property": "refractive index and optical absorption", "method": {"name": "r²SCAN+rVV10 by independent particles, moved to HSE06's gap, without excitons, local fields, phonons or spin–orbit coupling", "program": "dft", "known_error": "In our tests on 54 crystals with direct gaps over 1.2 eV, it missed the refractive index measured below the gap by 3% on average, while Abbe numbers were about a quarter too high, and absorption near the edge was often only half the measured."}, "notes": ["The onsets share the error of HSE06's gap. In our tests on 150 semiconductors to which it gave 1 to 4 eV, HSE06 missed the measured gap by 0.3 eV on average, and was up to about 1 eV too narrow in ionic ones.", "The remaining notes are on the crystal's structure and ground state.", "The gap in r²SCAN+rVV10 is typically 20 to 30% too narrow, by our tests."], "values": {"refractive_index_at_long_wavelengths": 1.96, "electronic_permittivity": 3.83, "refractive_index_at_589_nm": 2.05, "refractive_index_at_589_nm_by_polarisation": {"across c": 2.05, "along c": 2.04}, "birefringence_at_long_wavelengths": 0.012, "birefringence_at_589_nm": 0.014, "abbe_number": 14, "onset_of_direct_absorption_at_1_per_μm_eV": 3.81, "onset_above_band_gap_eV": 0.15, "onset_of_direct_absorption_at_10_per_μm_eV": 3.88, "direct_absorption_at_589_nm_per_μm": 0, "efficiency_of_an_ideal_solar_cell_0.5_μm_thick_by_direct_absorption_percent": 0.3}, "structure": {"origin_choice": 2, "cell": {"a": 9.482, "c": 7.297}, "sites": [["Cs", "8g", 0.25, 0.033, 0.6075], ["Ti", "2a", 0.75, 0.25, 0.75], ["S", "8g", 0.25, 0.5519, 0.0746]], "relaxed_in": "r²SCAN+rVV10", "starting_structure": "a calculated one from the Alexandria database"}, "ground_state": {"method": "r²SCAN+rVV10", "program": "dft", "energy_above_hull_meV_per_atom": 0, "magnetic_order": "none"}, "notes_on_the_results": {"notes": ["Every transition is moved up by 0.80 eV, which makes the least direct gap 3.71 eV, as in HSE06. The band gap in HSE06 is 3.66 eV, and without phonons nothing is absorbed between the two.", "The transition across r²SCAN+rVV10's least direct gap, at M, is forbidden or nearly so: its Kane energy 2|p|²/m is under 0.01 eV. The first transition at that point whose mean Kane energy is 1 eV or more lies 0.24 eV higher.", "The polarisations' onsets lie close together: their spread, from where one reaches 1 per μm to where all do, is 0.04 eV.", "Up to 11 eV, the mean ε₂, smoothed by 0.1 eV, has peaks of 5.7 at 4.0 eV, 3.9 at 5.7 eV, 5.8 at 6.3 eV and 3.2 at 7.2 eV."]}, "run_times": {"this_property": ["HSE06 single point with band energies (18 atoms, 16 k-points, bands at 1 k-point): 16 s on 32 vCPUs (Intel Xeon).", "r²SCAN+rVV10 single point with independent-particle optics (18 atoms, 36 k-points, 193 bands, k·p interpolation between the k-points): 93 s on 4 vCPUs (Intel Xeon).", "r²SCAN+rVV10 single point with independent-particle optics (18 atoms, 36 k-points, 1 k-point for the optics, 54 empty bands): 48 s on 4 vCPUs (Intel Xeon).", "Together these used 18 vCPU-minutes."]}}